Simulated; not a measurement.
{"formula": "CaCu2Si", "space_group": "P6_3/mmc", "property": "relaxed structure and formation energy", "method": {"name": "r²SCAN", "program": "dft", "known_error": "On alloys and other crystals with few anions or none in our tests, it missed measured formation enthalpies by 0.05 eV per atom and volumes by 1.5% on average. Its competing phases and elements may have used one too. Put on one zero, their energies agreed within 0.13 meV per atom in nine of ten, but about one magnetic run in fifty ended in another state."}, "notes": ["A learned potential took the relaxation's first steps, and DFT finished it. No distortion of lower symmetry was looked for, except any that an order of spins or orbitals brings, so the crystal may be unstable against one.", "The hull is built from a list of measured and predicted phases of these elements, in the same method. Most of those were relaxed by a learned potential and then loosely by DFT, which in a few left the potential's cell as it was.", "In our tests the cohesive energies of 22 transition metals missed by 0.4 eV per atom on average, and a compound carries its elements' errors in proportion.", "The states at the Fermi level are averaged over about 0.1 eV.", "The formation energy is relative to fcc Ca, fcc Cu and diamond Si.", "Our list of phases has no other structure of this formula, so none was compared."], "structure": {"cell": {"a": 4.067, "c": 9.906}, "sites": [["Ca", "2c", "1/3", "2/3", 0.25], ["Cu", "4f", "1/3", "2/3", 0.544], ["Si", "2a", 0, 0, 0]], "relaxed_in": "r²SCAN", "before_relaxation": {"source": "a calculated one from the Alexandria database", "space_group": "P6_3/mmc", "cell": {"a": 4.109, "c": 9.917}, "sites": [["Ca", "2c", "1/3", "2/3", 0.25], ["Cu", "4f", "1/3", "2/3", 0.5457], ["Si", "2a", 0, 0, 0]]}}, "values": {"formation_energy_eV_per_atom": -0.344, "energy_above_hull_meV_per_atom": 0, "cohesive_energy_eV_per_atom": 3.98, "band_gap_eV": 0.0, "states_at_fermi_level_per_eV_per_atom": 0.3, "unenhanced_sommerfeld_coefficient_mJ_per_K2_per_mol_of_atoms": 0.72, "density_g_per_cm3": 4.57, "volume_Å3_per_atom": 17.74, "magnetic_order": "none", "dimensions_of_bonding": 3, "is_polar": false, "nearest_neighbours_Å": {"Cu–Si": 2.39, "Ca–Cu": 2.91}, "neighbours": {"Ca": "8 Cu (2 at 2.91 and 6 at 3.11 Å) and 6 Si at 3.41 Å", "Cu": "3 Si at 2.39 Å, 3 Cu at 2.50 Å and 4 Ca (1 at 2.91 and 3 at 3.11 Å)", "Si": "6 Cu at 2.39 Å and 6 Ca at 3.41 Å [distorted icosahedron]"}, "lowest_mixture_of_other_formulas": [{"formula": "CaCu5", "space_group": "P6/mmm", "share_of_atoms": 0.5, "formation_energy_eV_per_atom": -0.115, "structure_is_from": "the Materials Project"}, {"formula": "Ca2CuSi3", "space_group": "Fmmm", "share_of_atoms": 0.5, "formation_energy_eV_per_atom": -0.568, "structure_is_by_analogy": true}], "energy_above_that_mixture_meV_per_atom": -2}, "notes_on_the_results": {"notes": ["The relaxed crystal is itself among the listed phases, one from Alexandria.", "No lower state came from starting with parallel spins."]}, "run_times": {"relaxation_and_ground_state": ["The learned potential PET-MAD, first guess at the structure, which DFT may not use (8 atoms): 10 s on 4 vCPUs (Intel Xeon).", "r²SCAN single point, 5 runs (8 atoms): from 10 s (108 k-points, spin-polarised) to 14 s (324 k-points, spin-polarised, light settings) on 4 vCPUs (AMD EPYC), summing to 61 s.", "r²SCAN relaxation (8 atoms, 324 k-points, 6 steps): 17 s on 4 vCPUs (AMD EPYC).", "r²SCAN relaxation (8 atoms, 720 k-points, 5 steps): 9 s on 16 vCPUs (AMD EPYC).", "r²SCAN single point with band energies (8 atoms, 400 k-points, bands at 138 k-points): 18 s on 4 vCPUs (AMD EPYC).", "Together these used 9.5 vCPU-minutes."]}}